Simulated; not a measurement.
{"formula": "KNaOsCl6", "space_group": "P312", "property": "a calculation that gave no result", "of": {"calculation": "magnetocrystalline anisotropy", "settings": {"functional": "r2SCAN", "self-consistent": false}}, "method": {"name": "magnetocrystalline anisotropy, for the crystal as relaxed in r²SCAN+rVV10", "program": "dft"}, "notes": ["The remaining notes are on the crystal's structure and ground state.", "Without a U, the gap in r²SCAN+rVV10 of a compound with moments on an open d shell can be several times too narrow.", "The magnetic orders were compared without spin–orbit coupling, which is strong on Os, and can change which is lowest.", "r²SCAN+rVV10 can choose the wrong magnetic order, or give one to a crystal that really has none."], "caution": "The crystal's structure or ground state is in some doubt; see the notes after the results.", "structure": {"cell": {"a": 6.722, "c": 6.386}, "sites": [["K", "1a", 0, 0, 0], ["Na", "1d", "1/3", "2/3", 0.5], ["Os", "1f", "2/3", "1/3", 0.5], ["Cl", "6l", 0.3881, 0.0455, 0.7132]], "relaxed_in": "r²SCAN+rVV10", "starting_structure": "a calculated one from the Alexandria database"}, "ground_state": {"method": "r²SCAN+rVV10", "program": "dft", "energy_above_hull_meV_per_atom": 59, "magnetic_order": "antiferromagnetic"}, "notes_on_the_results": {"notes": ["The anisotropy is not settled, since second variation couldn't be solved, and self-consistent runs alone aren't made for an order of so low a symmetry. The finest k-mesh has 36 points, with a smearing of 0.05 eV.", "The remaining notes are on the crystal's structure and ground state.", "In its magnetic order, a distortion strains the crystal by up to 0.8% and shifts atoms by up to 0.06 Å, which is averaged out in the structure that is given.", "By the formula's charges, its Os has four 5d electrons, and in an octahedron spin–orbit coupling usually leaves such an ion with no moment (J = 0). So the real crystal may well have no moments on Os, and no order of them. In our tests K₂OsBr₆ and Ba₂YIrO₆ kept their moments even with the coupling, though both are really non-magnetic (Warzanowski et al., doi:10.1103/PhysRevB.108.125120, 2023; and Hammerath et al., arXiv:1707.06027, 2017)."]}, "run_times": {"this_calculation": ["r²SCAN single point with force-theorem magnetic anisotropy, stopped by an error (18 atoms, 36 k-points, spin-polarised): 2.3 min on 16 vCPUs (Intel Xeon).", "r²SCAN single point (18 atoms, 36 k-points, spin-polarised): 31 s on 16 vCPUs (Intel Xeon).", "pymatgen, Ewald sums of magnetic dipoles: 2 s on 4 vCPUs (AMD EPYC).", "Together these used 46 vCPU-minutes."]}}